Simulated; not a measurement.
{"formula": "K2Co3(SO4)3(OH)2·2H2O", "space_group": "Cmc2_1", "property": "band gap and magnetic moments under pressure", "method": {"name": "r²SCAN+U (U = 2.3 eV on Co), from cells of slightly less and more volume with the shape and atoms relaxed, at 0 K", "program": "dft", "known_error": "In our tests of r²SCAN on nine mostly stiff crystals without moments, the gap's dE/d ln V was on average 1.0 eV from the measured one and its dE/dP 7 meV per GPa, though a soft crystal's error per GPa can be many times that, and those tests say nothing of a magnet's slopes."}, "notes": ["The remaining notes are on the crystal's structure and ground state.", "In our tests on oxides, the gap in r²SCAN with a U missed measured ones by 0.5 eV on average, and was about as often too wide as too narrow.", "r²SCAN+U can choose the wrong magnetic order, or give one to a crystal that really has none."], "caution": "Some of these results are doubtful; see the notes after them.", "values": {"gap_slope_with_pressure_meV_per_GPa": -18.5, "gap_slope_with_log_volume_eV": 0.87, "least_direct_gap_slope_with_log_volume_eV": 0.9, "log_moment_slope_with_log_volume": 0.01, "hydrostatic_bulk_modulus_GPa": 46.9}, "structure": {"cell": {"a": 17.808, "b": 7.582, "c": 9.752}, "sites": [["K", "8b", 0.1928, 0.0462, 0], ["Co", "4a", 0, 0.1976, 0.2626], ["Co", "8b", 0.0862, 0.4663, 0.5472], ["H", "4a", 0, 0.2024, 0.5126], ["H", "4a", 0, 0.4718, 0.7623], ["H", "8b", 0.0868, 0.1734, 0.7061], ["H", "8b", 0.1662, 0.2626, 0.7118], ["S", "4a", 0, 0.1822, 0.9419], ["S", "8b", 0.1755, 0.3031, 0.2751], ["O", "4a", 0, 0.0625, 0.0619], ["O", "4a", 0, 0.0782, 0.8125], ["O", "4a", 0, 0.312, 0.4614], ["O", "4a", 0, 0.4528, 0.1826], ["O", "8b", 0.0682, 0.2932, 0.942], ["O", "8b", 0.1168, 0.1628, 0.2684], ["O", "8b", 0.1239, 0.2353, 0.6506], ["O", "8b", 0.1598, 0.4264, 0.3882], ["O", "8b", 0.1778, 0.3985, 0.142], ["O", "8b", 0.2485, 0.2177, 0.2995]], "relaxed_in": "r²SCAN+U (U = 2.3 eV on Co)", "starting_structure": "a measured one from the Crystallography Open Database"}, "ground_state": {"method": "r²SCAN+U", "program": "dft", "energy_above_hull_meV_per_atom": 0, "band_gap_eV": 3.65, "magnetic_order": "ferrimagnetic", "kind_of_order_is_decided_in_this_method": false}, "notes_on_the_results": {"notes": ["With 2% less and more volume (steps of 0.02 in ln V), and the shape and atoms relaxed, in the same magnetic order, the pressure changes by +1.00 and −0.87 GPa, which is a bulk modulus of 46.9 GPa. Each 1% of volume changes a by 0.41%, b by 0.33% and c by 0.26%.", "The r²SCAN+U gap changes by −18 meV when squeezed and by +16 meV when stretched, so dE/d ln V is 0.87 eV and dE/dP is −18.5 meV per GPa.", "The least direct gap changes by −19 meV when squeezed and by +17 meV when stretched, so its dE/d ln V is 0.90 eV and its dE/dP is −19.2 meV per GPa.", "The integral of the spin density's size, which is 0.30 μB per atom, changes by −0.02% when squeezed and by +0.02% when stretched, so d ln m/d ln V is 0.01. The net moment doesn't change.", "A slope of under 1 eV in the volume is within the method's error, so even its sign is unsure.", "The remaining notes are on the crystal's structure and ground state.", "The magnetic order is undecided, since the lowest states are too close to rank with confidence."]}, "run_times": {"this_property": ["r²SCAN+U relaxation in a fixed cell, 6 runs (60 atoms, 72 k-points, spin-polarised): from 1.9 min (2 steps) to 7.1 min (7 steps) on 16 vCPUs, summing to 26 min.", "r²SCAN+U single point with band energies, 3 runs (60 atoms, 72 k-points, bands at 26 k-points, spin-polarised): 96 s to 1.9 min each on 16 vCPUs (Intel Xeon), summing to 5.1 min.", "Together these used 8.3 vCPU-hours."]}}